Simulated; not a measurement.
{"formula": "Ba5In", "space_group": "C2/m", "property": "relaxed structure and formation energy", "method": {"name": "r²SCAN", "program": "dft", "known_error": "On alloys and other crystals with few anions or none in our tests, it missed measured formation enthalpies by 0.05 eV per atom and volumes by 1.5% on average. Its competing phases and elements may have used any of our builds. Put on one zero, their energies agreed within 0.13 meV per atom in nine of ten, but about one magnetic run in fifty ended in another state."}, "notes": ["A learned potential took the relaxation's first steps, and DFT finished it. No distortion of lower symmetry was looked for, except any that an order of spins or orbitals brings, so the crystal may be unstable against one.", "The hull is built from a list of measured and predicted phases of these elements, in the same method. Most of those were relaxed by a learned potential and then loosely by DFT, which in a few left the potential's cell as it was.", "The states at the Fermi level are averaged over about 0.1 eV.", "A label such as Ba1 counts that element's sites, in the structure's order.", "The formation energy is relative to bcc Ba and tetragonal In.", "Our list of phases has no other structure of this formula, so none was compared."], "caution": "Some of these results are doubtful; see the notes after them.", "structure": {"cell": {"a": 15.44, "b": 4.479, "c": 10.846, "beta": 113.97}, "sites": [["Ba", "2a", 0, 0, 0], ["Ba", "4i", 0.3412, 0, 0.2283], ["Ba", "4i", 0.371, 0, 0.6268], ["In", "2c", 0, 0, 0.5]], "relaxed_in": "r²SCAN", "before_relaxation": {"source": "a calculated one from the Alexandria database", "space_group": "C2/m", "cell": {"a": 15.223, "b": 4.425, "c": 10.647, "beta": 112.69}, "sites": [["Ba", "2a", 0, 0, 0], ["Ba", "4i", 0.3395, 0, 0.2231], ["Ba", "4i", 0.3682, 0, 0.6305], ["In", "2c", 0, 0, 0.5]]}}, "values": {"formation_energy_eV_per_atom": -0.209, "energy_above_hull_meV_per_atom": 24, "cohesive_energy_eV_per_atom": 2.31, "band_gap_eV": 0.0, "states_at_fermi_level_per_eV_per_atom": 0.89, "unenhanced_sommerfeld_coefficient_mJ_per_K2_per_mol_of_atoms": 2.1, "density_g_per_cm3": 3.88, "volume_Å3_per_atom": 57.11, "magnetic_order": "antiferromagnetic", "kind_of_order_is_decided_in_this_method": false, "net_moment_μB_per_formula_unit": 0.0, "dimensions_of_bonding": 3, "is_polar": false, "nearest_neighbours_Å": {"Ba–In": 3.62, "Ba–Ba": 4.07}, "neighbours": {"Ba1": "12 Ba at 4.34 to 4.83 Å", "Ba2": "2 In at 3.72 Å and 9 Ba at 4.07 to 4.83 Å", "Ba3": "2 In at 3.62 Å (76° apart) and 10 Ba at 4.07 to 4.73 Å", "In": "8 Ba (4 at 3.62 and 4 at 3.72 Å) [cube]"}, "lowest_mixture_of_other_formulas": [{"formula": "Ba28In11", "space_group": "Imm2", "share_of_atoms": 0.591, "formation_energy_eV_per_atom": -0.395, "structure_is_by_analogy": true}, {"formula": "Ba", "share_of_atoms": 0.409}], "energy_above_that_mixture_meV_per_atom": 24}, "notes_on_the_results": {"notes": ["The relaxed crystal is itself among the listed phases, one from Alexandria.", "The magnetic order is undecided, since the lowest states are too close to rank with confidence. DFT often gives a metal weak moments that the real one lacks, so this one's may not be real."]}, "run_times": {"relaxation_and_ground_state": ["The learned potential PET-MAD, first guess at the structure, which DFT may not use (6 atoms): 13 s on 4 vCPUs (AMD EPYC).", "r²SCAN single point, 8 runs (6 atoms): from 10 s (108 k-points, light settings) to 57 s (120 k-points, spin-polarised, light settings) on 4 vCPUs (AMD EPYC), summing to 4.5 min.", "r²SCAN single point, 4 runs (12 atoms, spin-polarised, light settings): from 15 s (60 k-points) to 29 s (64 k-points) on 16 vCPUs (AMD EPYC), summing to 82 s.", "r²SCAN relaxation, 5 runs (spin-polarised): from 33 s (6 atoms, 120 k-points, 5 steps) to 95 s (6 atoms, 288 k-points, 6 steps) on 16 vCPUs (AMD EPYC), summing to 4.4 min.", "r²SCAN relaxation (12 atoms, 60 k-points, spin-polarised, 7 steps): 12 min on 16 vCPUs (AMD EPYC).", "r²SCAN relaxation (12 atoms, 144 k-points, spin-polarised, 4 steps): 5.6 min on 32 vCPUs (AMD EPYC).", "r²SCAN single point (12 atoms, 144 k-points, spin-polarised): 3.8 min on 16 vCPUs (AMD EPYC).", "r²SCAN single point with band energies (12 atoms, 144 k-points, bands at 146 k-points, spin-polarised): 65 s on 16 vCPUs (AMD EPYC).", "Together these used 9.2 vCPU-hours."]}}